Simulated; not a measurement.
{"formula": "ZnAu2SiTe4", "space_group": "I-42m", "property": "orbital make-up of the electronic states", "method": {"name": "r²SCAN+rVV10, with Löwdin's projections of the states", "program": "our DFT code", "known_error": "In our tests on 61 crystals, our DFT code and VASP agreed within 0.05 eV on a centre and 1 point on a share nine times in ten, but another choice of orbitals often changes a share by 10 to 60% of itself, and typically moves a centre by 0.1 eV, or by 0.3 for an early metal's d and 0.7 for a metal's p."}, "notes": ["Our DFT code projects the states on free atoms' orbitals, made orthogonal by Löwdin's method, and our own script averages over energy, so counts and shares are approximate.", "A shell's centre is the mean energy of the middle 80% of its filled states, over all its element's atoms, and its marks are the means around their 10% and 90% points. Its count includes its share of the bonds, so a formally empty shell has one too.", "In our tests against measurement (in arXiv:1505.05245 and arXiv:2007.11150), r²SCAN put the d states of Zn and Cd 1.6 to 3.2 eV too high.", "Energies are from the Fermi level, and states are counted down to −12 eV, or −17 for Zn 3d, Si 3p, Te 5s and Te 5p. A shell may have gaps between its marks, so its centre is a mean and needn't be a level. Weight in a distant band can pull a mark far out, and the centre too.", "Densities of states are of both spins, and are converged to about 5%, except beside narrow peaks and in dips. Those at the Fermi level are averaged over about 0.1 eV, so beside a steep edge they take in its tail.", "The rest of the states lies in shells that aren't named, such as most elements' outer s, or in no orbital, as between the atoms. Most metals' empty p shells aren't projected on, so their neighbours' counts and shares take in part of that weight.", "These states are calculated without spin–orbit coupling, which would split Au 5d and Te 5p."], "caution": "The crystal's structure or ground state is in some doubt; see the notes after the results.", "structure": {"cell": {"a": 6.099, "c": 12.438}, "sites": [["Au", "4d", 0, 0.5, 0.25], ["Zn", "2a", 0, 0, 0], ["Si", "2b", 0, 0, 0.5], ["Te", "8i", 0.2416, 0.2416, 0.3803]], "relaxed_in": "r²SCAN+rVV10", "starting_structure": "a guess, made by putting other elements into a known structure and scaling its cell"}, "values": {"filled_shells": {"Au 5d": {"electrons_per_atom": 9.7, "centre_eV": -4.3, "lower_mark_eV": -5.5, "upper_mark_eV": -2.1}, "Zn 3d": {"electrons_per_atom": 10.0, "centre_eV": -7.87, "lower_mark_eV": -8.0, "upper_mark_eV": -7.8}, "Si 3p": {"electrons_per_atom": 2.5, "centre_eV": null, "lower_mark_eV": null, "upper_mark_eV": -2.5}, "Te 5s": {"electrons_per_atom": 1.8, "centre_eV": -12.19, "lower_mark_eV": -13.3, "upper_mark_eV": -6.7}, "Te 5p": {"electrons_per_atom": 4.5, "centre_eV": -3.73, "lower_mark_eV": -6.5, "upper_mark_eV": -1.0}}, "states_at_the_fermi_level_per_eV_per_atom": 0.005, "mean_states_per_eV_per_atom_in_ranges_from_the_fermi_level": {"−1.5 to 0 eV": 0.38, "−0.3 to 0 eV": 0.055, "0 to 0.3 eV": 0.003, "0 to 1.5 eV": 0.19}, "shares_at_the_fermi_level_percent": {"Te 5p": 73, "Au 5d": 21, "Si 3p": 1, "the rest": 4}, "states_at_the_fermi_level_per_eV_per_atom_of_its_element": {"Au 5d": 0.004, "Zn 3d": 0.0, "Si 3p": 0.0, "Te 5s": 0.0, "Te 5p": 0.007}}, "ground_state": {"method": "r²SCAN+rVV10", "program": "our DFT code", "energy_above_hull_meV_per_atom": 103, "magnetic_order": "none"}, "notes_on_the_results": {"notes": ["Part of Si 3p lies far down, among the s bands, which pull its lower mark down to −12.3 eV, and can pull its centre too, which comes out at −5.66 eV, so neither is given as a value.", "Within 1.5 eV of the Fermi level the density of states, per eV and atom and averaged over about 0.1 eV, is highest (0.59) at −0.70 eV. Within 1.5 eV of the Fermi level it is lowest (0.002) at +0.10 eV.", "The remaining notes are on the crystal's structure and ground state.", "The ground state's bands, in r²SCAN+rVV10, touch or overlap only slightly, and that functional can close a real gap."]}, "run_times": {"this_property": ["Our DFT code, r²SCAN+rVV10 single point with density of states (8 atoms, 7×7×7 k-mesh, 12×12×12 k-mesh for the density of states): 31 s on 16 vCPUs (AMD EPYC)."]}}